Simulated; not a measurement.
{"formula": "Te2O3F2", "space_group": "P-1", "property": "point defect", "of": {"defect": "Al on Te's site", "site": ["Te", "2i", 0.1189, 0.4026, 0.2151]}, "method": {"name": "r²SCAN+rVV10 supercell at one k-point, searched from several starting structures in PBEsol, corrected for its size, and set against HSE06's band edges", "program": "VASP 6.6.1, with our DFT code for the band edges and the permittivity, and pydefect 0.10.1 for the correction", "known_error": "Twenty-four acceptors' levels were 0.26 eV from measured ones on average, and mostly too deep, and localised holes were up to 0.8 eV too deep; formation energies were 0.5 eV off for Schottky and Frenkel pairs, nearly all in halides, and a like calculation of neutral oxygen vacancies was 0.8 eV off."}, "notes": ["F₂ and O₂ are taken as no richer than at 1000 K and 1 bar, and all else is at 0 K.", "The remaining notes are on the crystal's structure and ground state.", "The gap in r²SCAN+rVV10 is typically 20 to 30% too narrow, by our tests."], "caution": "Some of these results are doubtful; see the notes after them.", "values": {"host_band_gap_eV": 4.66, "stable_charges": [0, -1], "further_charges_may_be_stable": true, "transition_levels": [{"charges": "0/-1", "above_valence_band_eV": 1.38, "below_conduction_band_eV": 3.28, "kind": "hole localised at the defect"}], "formation_energy_with_fermi_level_at_valence_band_top_eV": {"0": 3.32, "-1": 4.7}, "formation_energy_with_fermi_level_in_mid_gap_eV": 2.37, "growth_for_these_energies": {"favours_the_defect": "most", "chemical_potentials_from_elements_at_0_K_eV": {"Al": -7.62, "Te": -1.16}, "in_equilibrium_with": ["O₂ gas at 1000 K and 1 bar", "solid TeO₂ from the Materials Project", "solid AlF₃ from the Materials Project"]}, "unpaired_electrons": {"0": 1, "-1": 0}}, "structure": {"cell": {"a": 5.073, "b": 6.225, "c": 6.821, "alpha": 98.32, "beta": 110.6, "gamma": 92.58}, "sites": [["Te", "2i", 0.1189, 0.4026, 0.2151], ["Te", "2i", 0.364, 0.0279, 0.7552], ["O", "2i", 0.0104, 0.8726, 0.7044], ["O", "2i", 0.14, 0.6838, 0.0665], ["O", "2i", 0.3874, 0.1504, 0.0699], ["F", "2i", 0.1762, 0.4606, 0.708], ["F", "2i", 0.3897, 0.8019, 0.5224]], "relaxed_in": "r²SCAN+rVV10", "starting_structure": "a calculated one from the Materials Project"}, "ground_state": {"method": "r²SCAN+rVV10", "program": "our DFT code", "energy_above_hull_meV_per_atom": 0, "magnetic_order": "none"}, "notes_on_the_results": {"notes": ["Charges from −1 to −3 were calculated, in a supercell of 70 atoms whose images lie 9.9 Å apart. There, at one mean-value k-point, away from Γ, VASP relaxed eight defect structures with PBEsol, and then, with r²SCAN+rVV10, the best at each charge that the defect held. A relaxation stops, often at its first step in the second functional, once it is predicted to gain under 4 meV more in the first or 8 meV in the second, and that gain is counted. One that runs out of steps may have up to 50 meV left. The size correction (after Kumagai and Oba) uses a static permittivity of 8 to 21 by axis. Of two sites it is on the one that is lowest at a charge of −3, by 0.07 eV in PBEsol. Its other charges were started only there, and on another site its levels may differ.", "Aligned by the mean electrostatic potential, HSE06's valence-band top lies 0.54 eV below r²SCAN+rVV10's, and its conduction-band bottom 0.32 eV above r²SCAN+rVV10's, whose gap is 3.80 eV with the supercell's settings. These values leave out spin–orbit coupling, which narrows the ground state's gap by 0.06 eV. Unless it is said below, a deep level stays put while those edges move, so its depth changes by that edge's shift.", "At the level (0/−1) the hole is localised on and around one Te (one with 1 F and 4 O neighbours). Its energy is taken from the orbital that it empties, in the distorted cell with that orbital filled, since r²SCAN would spread it out, and moves with the valence-band top from r²SCAN to HSE06. In our tests holes that spread this far over their neighbours came out 0.2 to 0.3 eV too deep in a cell of the usual size. It isn't known whether the defect can turn positive, since no starting structure put a second hole into the first one's distortion.", "At a charge of −1, it has 1 F at 1.73 Å and 4 O at 1.79 to 2.03 Å, where Te had 3 O at 1.89 to 2.16 Å and 1 F at 1.94 Å, and lies 0.5 Å off the site. At a charge of 0 the defect has the localised hole. 29% of its orbital is on one Te, with 36% in all on two O, 8% on one F and 6% on another Te nearby. The first Te's 4 bonds to O, of 1.92 to 2.38 Å, change by between −0.34 and +0.01 Å, and its bond to F, of 2.04 Å, shortens by 0.05 Å. Another bond of 2.02 Å, between one O and one Te, lengthens by 0.32 Å.", "The following capture's numbers are only for information, and aren't settled, since the carrier is loosely trapped, and in GaN such a one's emission came out 0.8 eV too low. At a charge of 0 the defect can capture an electron from the conduction-band bottom, which frees 3.28 eV. The atoms then move, by 4.4 amu^½ Å in mass-weighted distance, and give 1.27 eV to phonons, so the emission peaks at 2.01 eV. Of that relaxation, 0.35 eV is the correction for the cell's size, mostly for the ions' polarisation beyond it. The motion and its forces are only those within the cell. By the forces that set off that motion, the phonons' mean energy is 60 meV, and so the Huang–Rhys factor is 21. That makes the band 0.65 eV wide at half its height in the cold, and 0.72 eV at 300 K. The two states' parabolas cross 0.79 eV up, which is the classical barrier to capture without light. Any error in HSE06's gap passes into these energies.", "No run was made at a positive charge, since the search stops where PBEsol shows no level of the defect's own for more holes, so such a state isn't ruled out.", "By this method a hole also traps itself in the perfect crystal, by 0.60 eV, so no more than the rest of its depth binds it to the defect.", "Only the nearest neighbours are listed, so longer bonds may be left out. HSE06 often makes so wide a gap too narrow, by a few tenths of an eV or, in the widest, by over 2 eV, so levels may lie further from one edge or both than is given, and one just inside the true gap may be missed. The edges' error also passes into the formation energies of charged states, and of those with a shallow or localised carrier."]}, "run_times": {"this_property": ["Our DFT code, r²SCAN single point (14 atoms, 48 k-points): 10 s on 4 vCPUs (AMD EPYC).", "Our DFT code, r²SCAN single point (14 atoms, 210 k-points): 9 s on 16 vCPUs (AMD EPYC).", "Our DFT code, r²SCAN single point with band energies, 2 runs (14 atoms): 8 s (112 k-points, bands at 4 k-points) and 11 s (48 k-points, bands at 179 k-points) on 16 vCPUs (AMD EPYC).", "Our DFT code, r²SCAN single point with band energies, 2 runs (14 atoms, 48 k-points): 11 s (bands at 15 k-points) and 12 s (bands at 38 k-points) on 4 vCPUs (AMD EPYC).", "Our DFT code, HSE06 single point with band energies (14 atoms, 36 k-points, bands at 6 k-points): 83 s on 16 vCPUs (AMD EPYC).", "Our DFT code, r²SCAN DFPT Γ-point phonons, permittivity and Born charges with their ground state (14 atoms, 48 k-points, further k-points of its own for the field's response): 34 s on 16 vCPUs (AMD EPYC).", "pydefect, finite-size charge corrections, 18 runs: 2 to 4 s each on 4 vCPUs, summing to 50 s.", "Its runs, timed or not, include those on the perfect crystal, and any on an element, but not those behind its hull of competing phases."]}}